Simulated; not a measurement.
{"formula": "Pb2Tb2O7", "space_group": "Fd-3m", "property": "effective masses", "method": {"name": "r²SCAN without spin–orbit coupling or phonons, as the bare bands' conductivity masses, averaged over each edge's carriers at 300 K", "program": "Our DFT code and BoltzTraP2 26.3.1", "known_error": "We have no test with 4f electrons in the core, and in our tests against HSE06 with spin–orbit coupling, r²SCAN's mean masses were 8% off for the electrons of 12 semiconductors and 13% off for the holes of nine, which were mostly too light."}, "notes": ["The distance to the next band is the least at one k-point, among the states within 0.1 eV of the edge.", "Spin–orbit coupling on its heavy atoms can change the masses markedly.", "Real 4f levels, which are left out, can lie within the gap, and then take the place of a band edge.", "The remaining notes are on the crystal's structure and ground state.", "Tb is calculated as trivalent, with its 4f electrons held in the core, so their moment and levels are left out. Its PAW file is pslibrary's, regenerated with an added f projector that was set by agreement with VASP.", "Tb's filled 4f level can really lie above the anions' bands, and narrow the gap greatly.", "The gap in r²SCAN is typically 20 to 30% too narrow, by our tests.", "The ground state's values with spin–orbit coupling are our DFT code's without it, plus the changes that VASP finds in r²SCAN, since our DFT code can't add it with our PAW files that hold 4f electrons in the core."], "values": {"electron_mass_mₑ": 0.33, "electron_density_of_states_mass_mₑ": 0.32, "effective_density_of_conduction_states_at_300_K_per_cm3": 4.6e+18, "conduction_bottom_at": "Γ", "distance_to_the_next_conduction_band_eV": 2.13, "hole_mass_mₑ": 2.3, "hole_density_of_states_mass_mₑ": 5.6, "effective_density_of_valence_states_at_300_K_per_cm3": 3.4e+20, "valence_top_at": "Γ", "distance_to_the_next_valence_band_eV": 0.0}, "structure": {"origin_choice": 2, "cell": {"a": 10.683}, "sites": [["Pb", "16c", 0, 0, 0], ["Tb", "16d", 0.5, 0.5, 0.5], ["O", "8b", 0.375, 0.375, 0.375], ["O", "48f", 0.3473, 0.125, 0.125]], "relaxed_in": "r²SCAN", "starting_structure": "a calculated one from the Materials Project"}, "ground_state": {"method": "r²SCAN", "program": "our DFT code", "energy_above_hull_meV_per_atom": 0, "magnetic_order_without_4f_moments": "none"}, "notes_on_the_results": {"notes": ["Three bands meet at the valence top, to within 5 meV."]}, "run_times": {"this_property": ["Our DFT code, r²SCAN single point with band energies (22 atoms, 3×3×3 k-mesh, bands at 16 k-points): 22 s on 4 vCPUs (Intel Xeon).", "Our DFT code, r²SCAN single point with band energies, 5 runs (22 atoms, 3×3×3 k-mesh): from 8 s (bands at 40 k-points) to 33 s (bands at 320 k-points) on 16 vCPUs (Intel Xeon), summing to 1.7 min.", "BoltzTraP2, band interpolation and Boltzmann transport (22 atoms, 5 bands, 205 irreducible k-points): 7 s on 4 vCPUs (Intel Xeon).", "Together these used 30 vCPU-minutes."]}}